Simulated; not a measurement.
{"material": "amorphous Zr₀.₆Ti₀.₄O₂ on monolayer MoS₂", "family": "amorphous insulators on monolayer channels", "design": {"channel": "MoS2", "host": "Zr", "guest": "Ti", "share": 0.4, "nitrogen": 0}, "what": "one periodic stack of amorphous Zr₀.₆Ti₀.₄O₂ and monolayer MoS₂, with two interfaces", "formula": "Mo12Ti15Zr22H8O78S24", "method": "A stack is periodic, with one perfect trigonal prismatic sheet of 12 formula units between the two faces of a film of the insulator. The film was melted and quenched alone by the learned potential PET-MAD, with every mass set to 25 u, and four hydrogens on each face, which extra anions balance (two H₂O in an oxide). Restraints kept it within 21 Å, the anions apart, and each hydrogen on an anion near its face. That potential, with D3's dispersion, laid the sheet on the film and set the stack's height. Then r²SCAN+rVV10 relaxed its atoms for up to about eight steps at Γ, and r²SCAN at one other k-point lined up the sheet and the film's middle by the potentials at their atoms. The insulator's edges are medians over 6 cells of the glass alone, which PET-MAD quenched and r²SCAN relaxed. They are from PBE0 with 1/ε∞ of exact exchange, in one snapshot of PET-MAD's zero-point and 300 K vibrations. The sheet is cut from the 2H crystal, as r²SCAN+rVV10 relaxes that. Its edges are the free sheet's in HSE06, each moved as spin–orbit coupling moves r²SCAN's. The code is our DFT code, but for the crystal, the spin–orbit shifts and the glass's ε∞, which are VASP's.", "check_against_measurements": {"summary": "This method failed its check, against 20 barriers for holes by photoemission on MoS₂ and WS₂ of one or more layers. A change of insulator was 1.31 eV off (root mean square), where 0.5 was allowed and predicting no change gives 1.28. The values were 1.0 eV off, and the worst, one each of TiO₂ and ZnO, 2.5 eV. Three changes of channel on silica were 0.95 eV off, against 0.57. Six conduction edges by internal photoemission were from 0.4 eV too low to 1.4 eV too high. These figures are from before hydrogen was tethered to the anions in the melt. The channel's gap, which the barrier for electrons subtracts, is unchecked, as are the density, the permittivity and the bonds.", "properties": {}}, "caveats": ["The barriers rest on the dipoles of the film's faces, which the potential and the assumed amount of hydrogen set, and the standard errors leave that out. The potential feels no long-range field, and nothing keeps a film unpolarised. So a stack's barriers are for the film's middle, between faces whose own can differ by 2 eV. An insulator that is grown on a sheet may meet it quite differently, and its screening of the sheet's gap isn't included.", "A stack has a gap if r²SCAN gives it over 0.3 eV at its one k-point. The others are averaged in, and the mean is unsound if they are the majority.", "By our own rule, a cell is partly crystallised if its cations' strongest Bragg peak is over half a perfect crystal's. Glassy ones have 0.15 to 0.4 of it, and some lie between.", "The hybrid's gaps of these glasses can miss those of real films by about 2 eV either way. Silica's is 9.9 eV against a measured 8.9 (Afanas'ev and Stesmans, 2000).", "The quick quench leaves defects in some films, such as molecules of water, or silicon with under four anions."], "against_photoemission": "This very pair wasn't compared. In the check's ZrO₂ on monolayer MoS₂, the barrier for holes is 1.51 eV below one group's measured value. In the check's ZrO₂ on multilayer MoS₂, the barrier for holes is 0.23 eV above one group's measured value. Those two groups' measurements conflict by about 1.7 eV, once the calculated change with thickness is allowed for. This design may miss by another amount.", "this_stack": {"electron_barrier_ev": 1.433, "hole_barrier_ev": 1.465, "r2scan_gap_at_one_k_point_ev": 2.143}, "mean_of_all_stacks": {"electron_barrier_ev": 1.187, "hole_barrier_ev": 1.716, "percent_with_a_gap": 100.0}, "partly_crystallised": false, "strongest_bragg_peak_of_the_cations": 0.187, "closest_pair_across_without_hydrogen": {"atoms": "S–O", "angstrom": 3.12}, "hydrogens_on_no_anion": 0, "oxygens_with_two_or_more_hydrogens": 1, "quench_ps": 14.1, "structure_from_learned_potential": {"lattice_angstrom": [[11.0, 0.0, 0.0], [-5.5, 9.526, 0.0], [0.0, 0.0, 25.39]], "sites_fractional": [["Mo", 0.1637, 0.6621, 0.0603], ["S", 0.8302, 0.329, 0.9989], ["S", 0.8309, 0.3309, 0.1208], ["Mo", 0.3294, 0.9941, 0.0606], ["S", 0.9976, 0.6625, 0.999], ["S", 0.9969, 0.6619, 0.1215], ["Mo", 0.1636, 0.1606, 0.0606], ["S", 0.8304, 0.8279, 0.9993], ["S", 0.8307, 0.8287, 0.1218], ["Mo", 0.3293, 0.4941, 0.0607], ["S", 0.9971, 0.1614, 0.9993], ["S", 0.996, 0.1614, 0.121], ["Mo", 0.4959, 0.8291, 0.0607], ["S", 0.1642, 0.4955, 0.9991], ["S", 0.1632, 0.4959, 0.1216], ["Mo", 0.4966, 0.328, 0.0607], ["S", 0.1638, 0.9949, 0.9994], ["S", 0.1634, 0.9945, 0.1218], ["Mo", 0.6641, 0.6614, 0.0607], ["S", 0.3293, 0.3268, 0.9998], ["S", 0.33, 0.3281, 0.1218], ["Mo", 0.8292, 0.9941, 0.0603], ["S", 0.497, 0.6628, 0.0006], ["S", 0.4967, 0.6621, 0.1218], ["Mo", 0.6636, 0.1617, 0.0604], ["S", 0.33, 0.8287, 0.9993], ["S", 0.3293, 0.8282, 0.1219], ["Mo", 0.8305, 0.4961, 0.06], ["S", 0.4961, 0.1612, 0.9994], ["S", 0.4967, 0.1607, 0.1218], ["Mo", 0.9975, 0.8285, 0.0604], ["S", 0.6629, 0.4947, 0.9992], ["S", 0.6642, 0.4952, 0.1217], ["Mo", 0.9971, 0.3292, 0.0601], ["S", 0.6629, 0.9948, 0.9992], ["S", 0.6628, 0.9947, 0.1215], ["Ti", 0.5774, 0.4301, 0.4705], ["Ti", 0.4454, 0.3073, 0.2994], ["O", 0.0223, 0.5919, 0.51], ["Zr", 0.7051, 0.9351, 0.5932], ["O", 0.5106, 0.4198, 0.6387], ["O", 0.6918, 0.5716, 0.4233], ["O", 0.3848, 0.2554, 0.5037], ["O", 0.3893, 0.5204, 0.7778], ["O", 0.3899, 0.9768, 0.6672], ["O", 0.854, 0.246, 0.463], ["O", 0.609, 0.4366, 0.8052], ["Ti", 0.3815, 0.6433, 0.7338], ["O", 0.7773, 0.1169, 0.6558], ["O", 0.9155, 0.5455, 0.7798], ["Ti", 0.8272, 0.9768, 0.348], ["O", 0.0837, 0.1687, 0.5374], ["O", 0.7693, 0.1782, 0.2238], ["Zr", 0.8828, 0.8601, 0.6962], ["O", 0.6126, 0.4667, 0.5387], ["O", 0.3298, 0.5145, 0.3389], ["Ti", 0.0004, 0.4531, 0.4668], ["Zr", 0.6879, 0.601, 0.6196], ["O", 0.8455, 0.9218, 0.5426], ["Zr", 0.3764, 0.0698, 0.4745], ["O", 0.142, 0.2302, 0.7225], ["O", 0.1582, 0.8747, 0.6006], ["Ti", 0.911, 0.4544, 0.3375], ["O", 0.3779, 0.6521, 0.5069], ["O", 0.8783, 0.5902, 0.3178], ["O", 0.2639, 0.2145, 0.8295], ["O", 0.5027, 0.1887, 0.3373], ["O", 0.7964, 0.5011, 0.6061], ["O", 0.0929, 0.2924, 0.6336], ["Zr", 0.1598, 0.3263, 0.3031], ["O", 0.4367, 0.4719, 0.4481], ["Zr", 0.7058, 0.2082, 0.4073], ["Ti", 0.3428, 0.9063, 0.6034], ["O", 0.87, 0.4368, 0.4071], ["Zr", 0.5222, 0.593, 0.3815], ["Zr", 0.0417, 0.9679, 0.5707], ["O", 0.7356, 0.6394, 0.7049], ["O", 0.1642, 0.9846, 0.4979], ["O", 0.9265, 0.9774, 0.4298], ["O", 0.4997, 0.0141, 0.4206], ["O", 0.4327, 0.7258, 0.402], ["O", 0.5525, 0.4743, 0.3288], ["Zr", 0.8588, 0.7149, 0.371], ["O", 0.0384, 0.9197, 0.7498], ["O", 0.0011, 0.159, 0.3409], ["O", 0.9497, 0.3392, 0.7107], ["O", 0.3478, 0.0313, 0.7674], ["O", 0.8992, 0.7727, 0.6271], ["O", 0.6275, 0.1028, 0.7423], ["Zr", 0.2965, 0.3363, 0.6577], ["Zr", 0.2086, 0.1086, 0.7637], ["Zr", 0.8312, 0.0427, 0.4781], ["O", 0.2151, 0.6326, 0.749], ["Ti", 0.0298, 0.5272, 0.7333], ["O", 0.3625, 0.5604, 0.6683], ["Ti", 0.0038, 0.2776, 0.569], ["O", 0.5249, 0.8179, 0.7443], ["O", 0.5985, 0.7014, 0.5838], ["O", 0.6238, 0.9154, 0.494], ["O", 0.2315, 0.6953, 0.5991], ["Zr", 0.0148, 0.6493, 0.5941], ["O", 0.7548, 0.9738, 0.2856], ["Ti", 0.7452, 0.5198, 0.7567], ["O", 0.0975, 0.3964, 0.5114], ["Zr", 0.3848, 0.9689, 0.3536], ["O", 0.4245, 0.0625, 0.5526], ["O", 0.9637, 0.7635, 0.5349], ["O", 0.5865, 0.266, 0.454], ["O", 0.2695, 0.0288, 0.3999], ["Ti", 0.973, 0.1811, 0.6889], ["O", 0.5972, 0.222, 0.63], ["O", 0.8566, 0.0269, 0.7392], ["O", 0.4546, 0.5001, 0.8954], ["O", 0.7025, 0.7719, 0.3629], ["O", 0.0826, 0.4697, 0.3242], ["O", 0.9632, 0.4144, 0.5944], ["Zr", 0.5039, 0.1598, 0.7065], ["O", 0.9665, 0.9083, 0.339], ["Zr", 0.8063, 0.3424, 0.6492], ["O", 0.2845, 0.179, 0.6125], ["O", 0.9919, 0.5866, 0.6746], ["O", 0.7707, 0.2716, 0.3273], ["O", 0.7, 0.3697, 0.7134], ["O", 0.5326, 0.2804, 0.242], ["O", 0.0117, 0.7548, 0.4207], ["Ti", 0.4438, 0.8059, 0.4685], ["Ti", 0.247, 0.6162, 0.3654], ["Ti", 0.0906, 0.79, 0.4833], ["O", 0.1496, 0.5462, 0.4252], ["O", 0.261, 0.2167, 0.3302], ["Zr", 0.4258, 0.4097, 0.8284], ["O", 0.3276, 0.3544, 0.2511], ["O", 0.8255, 0.1376, 0.5563], ["O", 0.0555, 0.3034, 0.2359], ["O", 0.8187, 0.721, 0.8067], ["Zr", 0.4754, 0.2688, 0.5803], ["O", 0.1651, 0.248, 0.432], ["O", 0.4966, 0.8683, 0.5935], ["O", 0.9761, 0.0288, 0.6447], ["Zr", 0.6146, 0.1688, 0.2685], ["Zr", 0.3862, 0.639, 0.5871], ["Ti", 0.6783, 0.9812, 0.7179], ["O", 0.3779, 0.2484, 0.719], ["O", 0.7429, 0.0444, 0.3963], ["O", 0.4758, 0.9753, 0.2845], ["Zr", 0.2567, 0.3489, 0.497], ["O", 0.294, 0.8447, 0.4812], ["O", 0.2387, 0.7655, 0.3433], ["Zr", 0.1161, 0.0821, 0.3888], ["O", 0.3207, 0.4307, 0.5748], ["O", 0.6987, 0.8552, 0.6666], ["H", 0.7718, 0.0423, 0.2575], ["H", 0.0789, 0.2694, 0.2047], ["H", 0.3637, 0.4083, 0.2194], ["H", 0.872, 0.2337, 0.2246], ["H", 0.9157, 0.7921, 0.7975], ["H", 0.8206, 0.6966, 0.843], ["H", 0.4711, 0.5666, 0.9228], ["H", 0.3275, 0.9356, 0.7679]]}, "structure_after_r2scan": {"lattice_angstrom": [[11.0, 0.0, 0.0], [-5.5, 9.526, 0.0], [0.0, 0.0, 25.39]], "sites_fractional": [["Mo", 0.2095, 0.6606, 0.0562], ["S", 0.8758, 0.3272, 0.9946], ["S", 0.8768, 0.3282, 0.1173], ["Mo", 0.3761, 0.9941, 0.0565], ["S", 0.0429, 0.6609, 0.9946], ["S", 0.0427, 0.6605, 0.1177], ["Mo", 0.2096, 0.1605, 0.0564], ["S", 0.876, 0.8271, 0.9947], ["S", 0.8759, 0.8271, 0.1178], ["Mo", 0.3758, 0.4937, 0.0561], ["S", 0.0428, 0.1602, 0.9948], ["S", 0.0425, 0.1607, 0.1175], ["Mo", 0.5428, 0.8277, 0.0563], ["S", 0.2096, 0.4942, 0.9945], ["S", 0.2094, 0.4938, 0.1177], ["Mo", 0.5427, 0.3272, 0.0567], ["S", 0.2097, 0.9942, 0.9949], ["S", 0.2092, 0.9937, 0.1179], ["Mo", 0.7095, 0.6604, 0.0563], ["S", 0.3761, 0.3266, 0.995], ["S", 0.3757, 0.3276, 0.118], ["Mo", 0.8755, 0.9936, 0.0562], ["S", 0.5429, 0.6611, 0.9949], ["S", 0.5426, 0.6606, 0.1177], ["Mo", 0.7095, 0.1607, 0.0564], ["S", 0.3761, 0.8277, 0.9948], ["S", 0.376, 0.8272, 0.1178], ["Mo", 0.8761, 0.4941, 0.056], ["S", 0.5427, 0.1608, 0.9951], ["S", 0.543, 0.1604, 0.1182], ["Mo", 0.0428, 0.8274, 0.0563], ["S", 0.7086, 0.4934, 0.9948], ["S", 0.7099, 0.4941, 0.1179], ["Mo", 0.043, 0.3277, 0.0559], ["S", 0.7094, 0.9942, 0.9948], ["S", 0.7093, 0.9938, 0.1179], ["Ti", 0.5542, 0.4293, 0.4722], ["Ti", 0.4227, 0.2876, 0.309], ["O", 0.0312, 0.5905, 0.5088], ["Zr", 0.688, 0.9102, 0.5723], ["O", 0.5, 0.4444, 0.6455], ["O", 0.6693, 0.5792, 0.4271], ["O", 0.3615, 0.2544, 0.5039], ["O", 0.3631, 0.4972, 0.7588], ["O", 0.4368, 0.9724, 0.6606], ["O", 0.8322, 0.2411, 0.4646], ["O", 0.6011, 0.4546, 0.8089], ["Ti", 0.371, 0.6565, 0.7326], ["O", 0.8348, 0.1863, 0.6454], ["O", 0.9047, 0.5727, 0.7814], ["Ti", 0.8118, 0.9723, 0.3451], ["O", 0.0941, 0.1748, 0.557], ["O", 0.7457, 0.1832, 0.2246], ["Zr", 0.8527, 0.8848, 0.6967], ["O", 0.5976, 0.4642, 0.5409], ["O", 0.3173, 0.5188, 0.3386], ["Ti", 0.9883, 0.4363, 0.4709], ["Zr", 0.6873, 0.6034, 0.6204], ["O", 0.8596, 0.9244, 0.5315], ["Zr", 0.3641, 0.0733, 0.4789], ["O", 0.1293, 0.2276, 0.7363], ["O", 0.1579, 0.8766, 0.6092], ["Ti", 0.8972, 0.4588, 0.3406], ["O", 0.3558, 0.6327, 0.5036], ["O", 0.8646, 0.5965, 0.3244], ["O", 0.2527, 0.1887, 0.833], ["O", 0.485, 0.1695, 0.3455], ["O", 0.8045, 0.518, 0.6076], ["O", 0.1141, 0.3222, 0.6477], ["Zr", 0.1414, 0.3217, 0.3067], ["O", 0.4051, 0.4544, 0.4444], ["Zr", 0.6887, 0.2085, 0.4088], ["Ti", 0.3423, 0.9071, 0.6013], ["O", 0.867, 0.4397, 0.4105], ["Zr", 0.5061, 0.5925, 0.3812], ["Zr", 0.0298, 0.9629, 0.5778], ["O", 0.7244, 0.6632, 0.7044], ["O", 0.1503, 0.9808, 0.5028], ["O", 0.8871, 0.9338, 0.4211], ["O", 0.4963, 0.0158, 0.4313], ["O", 0.4132, 0.7285, 0.4058], ["O", 0.5312, 0.4592, 0.3337], ["Zr", 0.8451, 0.7242, 0.3769], ["O", 0.9995, 0.9182, 0.7522], ["O", 0.9905, 0.1527, 0.3442], ["O", 0.9458, 0.3584, 0.7231], ["O", 0.3208, 0.0183, 0.7444], ["O", 0.8584, 0.8034, 0.6234], ["O", 0.6426, 0.1551, 0.7183], ["Zr", 0.3043, 0.3645, 0.6816], ["Zr", 0.185, 0.0912, 0.7665], ["Zr", 0.8502, 0.0545, 0.4707], ["O", 0.2118, 0.6516, 0.7521], ["Ti", 0.0216, 0.5468, 0.7392], ["O", 0.3559, 0.5844, 0.6664], ["Ti", 0.9837, 0.2567, 0.585], ["O", 0.515, 0.8328, 0.7449], ["O", 0.5864, 0.6932, 0.5798], ["O", 0.6352, 0.9006, 0.487], ["O", 0.235, 0.696, 0.5993], ["Zr", 0.0232, 0.6389, 0.595], ["O", 0.7529, 0.9834, 0.2813], ["Ti", 0.7327, 0.5439, 0.7585], ["O", 0.0644, 0.3702, 0.5214], ["Zr", 0.3726, 0.9425, 0.3647], ["O", 0.4052, 0.0757, 0.5575], ["O", 0.9643, 0.7523, 0.5436], ["O", 0.5693, 0.273, 0.4535], ["O", 0.2565, 0.0183, 0.4045], ["Ti", 0.9726, 0.2078, 0.697], ["O", 0.5889, 0.2568, 0.6255], ["O", 0.815, 0.0364, 0.7328], ["O", 0.4033, 0.4923, 0.8795], ["O", 0.6822, 0.7664, 0.3554], ["O", 0.0661, 0.4643, 0.3279], ["O", 0.9636, 0.4204, 0.6], ["Zr", 0.4851, 0.1871, 0.6967], ["O", 0.9609, 0.9067, 0.3358], ["Zr", 0.8, 0.3553, 0.6553], ["O", 0.3093, 0.1906, 0.6446], ["O", 0.9881, 0.5947, 0.6769], ["O", 0.7521, 0.2773, 0.3297], ["O", 0.6829, 0.3983, 0.7129], ["O", 0.4974, 0.2501, 0.2494], ["O", 0.9982, 0.7562, 0.4258], ["Ti", 0.439, 0.8072, 0.4783], ["Ti", 0.2281, 0.6014, 0.3736], ["Ti", 0.0823, 0.789, 0.4878], ["O", 0.1417, 0.4853, 0.4304], ["O", 0.2497, 0.2249, 0.3461], ["Zr", 0.4004, 0.3894, 0.8171], ["O", 0.2986, 0.3217, 0.2579], ["O", 0.8217, 0.1211, 0.5507], ["O", 0.0371, 0.2963, 0.2392], ["O", 0.7845, 0.7335, 0.8081], ["Zr", 0.4398, 0.2838, 0.5832], ["O", 0.0832, 0.1844, 0.4486], ["O", 0.4769, 0.8591, 0.565], ["O", 0.9834, 0.0501, 0.6513], ["Zr", 0.592, 0.1515, 0.2748], ["Zr", 0.3752, 0.6247, 0.5837], ["Ti", 0.6346, 0.9878, 0.7061], ["O", 0.384, 0.2741, 0.74], ["O", 0.7401, 0.0526, 0.3928], ["O", 0.4652, 0.9546, 0.2968], ["Zr", 0.2275, 0.3436, 0.4972], ["O", 0.2853, 0.8457, 0.4857], ["O", 0.207, 0.7478, 0.3566], ["Zr", 0.0955, 0.061, 0.3904], ["O", 0.325, 0.4218, 0.5696], ["O", 0.6718, 0.896, 0.6528], ["H", 0.7652, 0.0498, 0.2532], ["H", 0.0523, 0.2552, 0.2082], ["H", 0.3285, 0.3517, 0.2223], ["H", 0.8479, 0.2401, 0.2249], ["H", 0.8817, 0.8053, 0.7984], ["H", 0.784, 0.7076, 0.8444], ["H", 0.4459, 0.5648, 0.9055], ["H", 0.2922, 0.9213, 0.7378]]}, "definitions": "The barrier for holes is the channel's valence edge less the insulator's, and that for electrons is the insulator's conduction edge less the channel's. By our own rule, the glass's valence edge passes over one filled level for every 20 anions, which in oxides usually puts it 0.2 to 0.7 eV under the highest, and with nitrogen can put it further. Its conduction edge passes over up to as many empty levels that are spread over fewer than ten atoms.", "run_times": ["r²SCAN and HSE06 on the channel in our DFT code, 2 runs (3 to 12 atoms): 8 to 30 s each on 16 vCPUs (AMD EPYC, Intel Xeon).", "melt, quench and vibrations of the glass with PET-MAD, 6 runs (105 atoms): 2,204 to 2,506 s each on 4 vCPUs (AMD EPYC).", "r²SCAN relaxation of the glass in our DFT code, 6 runs (105 atoms): 229 to 558 s each on 16 vCPUs (AMD EPYC).", "levels of the glass in our DFT code, once with HSE06 and twice with dielectric-dependent PBE0, 6 runs (105 atoms): 241 to 384 s each on 16 vCPUs (AMD EPYC).", "melt and quench of the film with PET-MAD, 16 runs (123 atoms): 2,010 to 2,421 s each on 4 vCPUs (AMD EPYC).", "relaxation of the sheet on the film with PET-MAD and D3, 16 runs (159 atoms): 351 to 677 s each on 4 vCPUs (AMD EPYC, Intel Xeon).", "r²SCAN+rVV10 relaxation of the stack in our DFT code, 16 runs (159 atoms): 66 to 162 s each on 16 vCPUs (AMD EPYC, Intel Xeon)."]}